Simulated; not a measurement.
{"formula": "Na3CeRh2S6", "space_group": "C2/m", "property": "magnetic ground state among collinear orders", "method": {"name": "r²SCAN", "program": "dft", "known_error": "On compounds of Ce, Yb and the actinides in our tests, it told rightly whether a magnet has a net moment or is an antiferromagnet in 29 of 41, and gave moments to 30 of 43 that have no magnetic order. Its competing phases and elements may have used any of our builds. Put on one zero, their energies agreed within 0.13 meV per atom in nine of ten, but about one magnetic run in fifty ended in another state."}, "notes": ["The moments are spins alone, and a site's is that within a sphere whose radius is about 0.4 of its atom's shortest bond.", "r²SCAN leaves the 4f electron of trivalent Ce at the Fermi level, which can make an insulator a metal. A partly filled 4f shell has several states in r²SCAN, and a calculation can end in one that is up to 0.1 eV per atom above the lowest.", "r²SCAN can give a metal moments that are too large, or that the real one lacks, and can choose the wrong order.", "The moment on Ce is the spin alone, without the orbital moment, which opposes the spin and is usually larger."], "caution": "Some of these results are doubtful; see the notes after them.", "structure": {"cell": {"a": 6.354, "b": 11.044, "c": 7.05, "beta": 108.06}, "sites": [["Na", "2a", 0, 0, 0], ["Na", "4g", 0, 0.3417, 0], ["Ce", "2d", 0, 0.5, 0.5], ["Rh", "4h", 0, 0.1672, 0.5], ["S", "4i", 0.1966, 0, 0.7105], ["S", "8j", 0.2401, 0.188, 0.2912]], "relaxed_in": "r²SCAN", "starting_structure": "a calculated one from the Alexandria database"}, "values": {"magnetic_order": "antiferromagnetic", "kind_of_order_is_decided_in_this_method": true, "net_moment_μB_per_formula_unit": 0.0, "site_moments_μB": {"Ce": [0.81, -0.81], "Rh": [0.05, -0.05]}, "list_of_orders": [{"order": "parallel spins", "energy_meV_per_magnetic_atom": 0}, {"order": "the ground state's order (spins opposed in none of the Ce–Ce pairs at 6.34 Å, none at 6.37 Å and all at 7.05 Å)", "energy_meV_per_magnetic_atom": 12.2}, {"order": "spins opposed in none of the Ce–Ce pairs at 6.34 Å, all at 6.37 Å and none at 7.05 Å", "energy_meV_per_magnetic_atom": 19.4}, {"order": "spins opposed in none of the Ce–Ce pairs at 6.34 Å, all at 6.37 Å and all at 7.05 Å", "energy_meV_per_magnetic_atom": 19.9}, {"order": "spins opposed in all of the Ce–Ce pairs at 6.34 Å, half at 6.37 Å and none at 7.05 Å", "energy_meV_per_magnetic_atom": 20}]}, "ground_state": {"method": "r²SCAN", "program": "dft", "energy_above_hull_meV_per_atom": 72}, "notes_on_the_results": {"notes": ["By their coarse meshes of k-points, the list's energies can be several meV off.", "Spins are parallel out to 6.37 Å, and opposed in all of the Ce–Ce pairs at 7.05 Å and in all at 7.89 Å. The spins form alternating (001) layers, 6.7 Å apart. With its spins parallel, the net moment is 0.98 μB per formula unit, which counts the spin outside the spheres too.", "This is the lowest state found from eight collinear starts. The list's distances and energies, per Ce, are from rougher runs with fewer k-points, on the structure relaxed from parallel spins. With the two compared states relaxed and with the full k-points, this state lies 11.8 meV per Ce below parallel spins. The list leaves out further states, from +21 up.", "The ground state's Fermi level lies about 0.2 eV above a gap of about 1.1 eV, with 2 electrons between them for every 24 atoms."]}}